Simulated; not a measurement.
{"formula": "GdAu", "space_group": "Cmcm", "property": "Mössbauer parameters", "of": {"nucleus": "155Gd"}, "method": {"name": "r²SCAN", "program": "dft", "known_error": "In our tests its isomer shifts missed 17 measured ones by 0.02 mm/s on average, of a range of 0.7."}, "notes": ["The parameters are for atoms at rest. Velocities are for the γ ray of 86.5 keV. The coupling is eQVzz, for the ground level's tabulated quadrupole moment Q of +1270 mb (Stone, IAEA, INDC(NDS)-0833, 2021).", "The isomer shift is against a source in SmPd₃, from the density at the nucleus by a straight line that is fitted to the measured shifts of 17 sites. Thirteen of those sites are in closely related silicides, and none is in an oxide. In our tests on three metals, Vzz was 0.4 to 1.6 times the measured one.", "Spin–orbit coupling is left out, which can move the gradients at and beside Gd and Au. In our tests it moved some heavy elements' by next to nothing, and Bi's in Bi₂Se₃ by over half.", "The gradients are those of the magnetic state, whose order, uneven filling of the orbitals or slight distortion can give a site a gradient or an asymmetry that the structure's symmetry forbids.", "Where the asymmetry is near 1, the signs and Vzz's axis say little.", "The remaining notes are on the crystal's structure and ground state.", "r²SCAN can choose the wrong magnetic order in a metal."], "values": {"sites": {"Gd": {"isomer_shift_mm_per_s": 0.23, "quadrupole_coupling_mm_per_s": 1.33, "Vzz_1e21_V_per_m2": 3.03, "asymmetry": 0.91, "Vzz_axis": "along a"}}}, "structure": {"cell": {"a": 3.795, "b": 11.088, "c": 4.653}, "sites": [["Gd", "4c", 0, 0.1381, 0.25], ["Au", "4c", 0, 0.4113, 0.25]], "relaxed_in": "r²SCAN", "starting_structure": "a calculated one from the Open Quantum Materials Database"}, "ground_state": {"method": "r²SCAN", "program": "dft", "energy_above_hull_meV_per_atom": 0, "magnetic_order": "antiferromagnetic"}, "notes_on_the_results": {"notes": ["No hyperfine field is given, since in our tests at Eu and Gd its contact part was 3 to 8 times the whole measured field."]}, "run_times": {"this_property": ["r²SCAN single point with electric field gradients, 2 runs (4 atoms, spin-polarised): 1.9 min (4,320 k-points) and 4.4 min (9,996 k-points) on 16 vCPUs (AMD EPYC)."]}}